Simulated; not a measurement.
{"formula": "Au2SbAs", "space_group": "R-3m", "property": "Mössbauer parameters", "of": {"nucleus": "121Sb"}, "method": {"name": "r²SCAN", "program": "dft", "known_error": "In our tests its isomer shifts missed 16 measured ones by 0.5 mm/s on average, and its quadrupole couplings missed 83 measured ones of various elements, three of them Sb's, by 10% in the median."}, "notes": ["The parameters are for atoms at rest. Velocities are for the γ ray of 37.13 keV. The coupling is eQVzz, for the ground level's tabulated quadrupole moment Q of −543 mb (Stone, IAEA, INDC(NDS)-0833, 2021).", "The isomer shift is against InSb, from the density at the nucleus by a straight line that is fitted to the measured shifts of 16 sites. In our tests that line put InSb itself at +0.47 mm/s, and not at zero. How well it ranks similar crystals hasn't been tested.", "Spin–orbit coupling is left out, which can move the gradients at and beside Au and Sb. In our tests it moved some heavy elements' by next to nothing, and Bi's in Bi₂Se₃ by over half."], "caution": "Some of these results are doubtful; see the notes after them.", "structure": {"cell": {"a": 3.946, "c": 18.901}, "sites": [["Au", "6c", 0, 0, 0.2434], ["Sb", "3a", 0, 0, 0], ["As", "3b", 0, 0, 0.5]], "relaxed_in": "r²SCAN", "starting_structure": "a calculated one from the Alexandria database"}, "values": {"sites": {"Sb": {"isomer_shift_mm_per_s": -2.45, "quadrupole_coupling_mm_per_s": -0.08, "Vzz_1e21_V_per_m2": 0.182, "asymmetry": 0.34, "Vzz_axis": "at 49° to its shortest bond (to Au)"}}}, "ground_state": {"method": "r²SCAN", "program": "dft", "energy_above_hull_meV_per_atom": 113, "magnetic_order": "none"}, "notes_on_the_results": {"notes": ["At Sb, a coarser mesh of k-points changes the quadrupole coupling by 0.02 mm/s.", "By Löwdin's projections, Sb's valence shell holds 1.86 s and 3.29 p electrons, of which the p orbital along the axis of Vzz holds 1.09 electrons, and the two across it 1.10 each on average. These counts move charge from anions to cations, so they compare only between sites with like neighbours, and to about 0.03 electron. In our tests an imbalance of under 0.2 electron followed the gradient poorly. In a few test crystals an s electron was worth about −19 mm/s of shift, and a p electron +1.", "The remaining notes are on the crystal's structure and ground state.", "The crystal's relaxation began in space group C2/m with 4 atoms in the primitive cell, and ended within 0.03 Å of the higher symmetry of space group R-3m."]}, "run_times": {"this_property": ["r²SCAN single point with electric field gradients, 2 runs (4 atoms): 13 s (4,851 k-points) and 43 s (11,760 k-points) on 16 vCPUs (AMD EPYC).", "r²SCAN single point (4 atoms, 2,601 k-points): 14 s on 16 vCPUs (AMD EPYC).", "Together these used 19 vCPU-minutes."]}}